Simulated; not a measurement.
{"formula": "CsAlSiO4", "space_group": "Pna2_1", "property": "elastic stiffness", "method": {"name": "r²SCAN, from the stresses under strains of about 1% with the atoms relaxed, at 0 K", "program": "dft", "known_error": "In our tests of r²SCAN on semiconductors and insulators without moments, the bulk modulus was typically 6% from the measured one (167 crystals), and the shear modulus 4%, mostly too high (57)."}, "notes": ["The constants are the independent ones, in Voigt's notation, with x along a and y in the plane of a and b.", "The first three moduli are a polycrystal's, as Hill's means of Reuss's and Voigt's bounds, and they give the sound speeds and the Debye temperature. The hydrostatic bulk modulus is a single crystal's, in the limit of zero pressure. The minimum conductivity is Cahill's estimate of what vibrations alone would carry in the same solid fully disordered, at high temperature, and isn't the crystal's.", "An elastically stable crystal can still have unstable vibrations.", "The remaining notes are on the crystal's structure and ground state.", "The gap in r²SCAN is typically 20 to 30% too narrow, by our tests."], "caution": "Some of these results are doubtful; see the notes after them.", "structure": {"cell": {"a": 8.936, "b": 9.446, "c": 5.436}, "sites": [["Cs", "4a", -0.0007, 0.2017, 0], ["Al", "4a", 0.1834, 0.4158, 0.4912], ["Si", "4a", 0.1899, 0.5846, 0.991], ["O", "4a", 0.0098, 0.5883, 0.9908], ["O", "4a", 0.2476, 0.2438, 0.4552], ["O", "4a", 0.2517, 0.487, 0.766], ["O", "4a", 0.2519, 0.5192, 0.2484]], "relaxed_in": "r²SCAN", "starting_structure": "a calculated one from the Materials Project"}, "values": {"bulk_modulus_GPa": 51.9, "shear_modulus_GPa": 29.1, "young_modulus_GPa": 73.6, "poisson_ratio": 0.26, "elastically_stable": true, "elastic_constants_GPa": {"C11": 51.0, "C12": 44.7, "C13": 39.4, "C22": 101, "C23": 23.2, "C33": 129, "C44": 53.0, "C55": 20.8, "C66": 42.1}, "density_g_per_cm3": 3.65, "hydrostatic_bulk_modulus_GPa": 48.8, "bulk_modulus_bounds_GPa": [48.8, 55.0], "shear_modulus_bounds_GPa": [23.5, 34.7], "universal_anisotropy_index": 2.5, "bulk_over_shear_modulus": 1.78, "young_moduli_along_x_y_z_GPa": [24.3, 60.2, 96.3], "linear_compressibilities_along_x_y_z_per_TPa": [15.4, 2.49, 2.6], "longitudinal_sound_speed_km_per_s": 4.99, "transverse_sound_speed_km_per_s": 2.82, "mean_sound_speed_km_per_s": 3.14, "debye_temperature_K": 368, "minimum_lattice_thermal_conductivity_W_per_m_K": 0.92}, "measured": ["Measured: bulk modulus 42 GPa (293 K, synchrotron powder diffraction to 10 GPa).", "Measured: bulk modulus 42 GPa (ABW framework type zeolite, orthorhombic, 298 K, third-order Birch-Murnaghan fit, synchrotron powder X-ray diffraction)."], "ground_state": {"method": "r²SCAN", "program": "dft", "energy_above_hull_meV_per_atom": 0, "magnetic_order": "none"}, "notes_on_the_results": {"notes": ["The crystal is so anisotropic that its polycrystal's shear modulus, and what follows from that, is only a rough guide."]}, "run_times": {"this_property": ["r²SCAN relaxation in a fixed cell for the elastic constants, 7 runs (28 atoms, 54 k-points): from 19 s (3 steps) to 36 s (6 steps) on 16 vCPUs (AMD EPYC), summing to 3.5 min."]}}